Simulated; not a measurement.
{"material": "amorphous SiO₂/largely crystalline HfO₂ with an oxide layer of 75% V and 25% Dy", "family": "dipole layers between amorphous silica and largely crystalline hafnia", "design": {"dopant": "V", "codopant": "Dy", "share": 25}, "added_cations_1e14_per_cm2": {"Dy": 1.81, "V": 5.44}, "method": "Learned potentials made this structure. NEP89 quenched the two films, and PET-MAD relaxed them, and then, with every mass set to 25 u, melted the middle of the stack at 5000 K, held it at 3200 K for 4.5 ps, cooled it to 1400 K in 9 ps and then to 100 K, and relaxed it. r²SCAN in our DFT code at 500 eV (PAW, Γ point, dipole correction) then relaxed it for up to 12 steps, towards 0.12 eV/Å. Atoms tagged 0 stayed where the potentials put them, and those tagged 2 moved as one body. The undoped stacks' and crystalline oxides' values were calculated beforehand in our DFT code, with the same PAW files. A threshold shift is the vacuum step of a blank, which is the same stack with a layer of HfO₂, less this stack's. The learned potential is poor for open 4f shells, so it melted Y in place of Dy, and only the DFT relaxation tells the two apart. There Dy is trivalent, with its 4f electrons held in the core, so their levels are left out of the gap.", "check_against_measurements": "This method missed its check: for six elements, differences between mean shifts were 0.32 V off, where 0.25 was allowed and predicting no change gives 0.44. That supports a large change's direction, and not its size. The other quantities are unchecked. Measured with Dy alone, in other stacks: about −0.25 V from a 1 nm cap, of which an unknown share reached the interface (Van Elshocht et al., Journal of Vacuum Science and Technology B 27, 209, 2009). No measured shift was compared for V.", "limits": "There is no silicon channel, gate metal or fixed charge, and the layer was put at the interface by hand. The potentials have no explicit long-range electrostatics. PET-MAD's energies favour large dipoles more than r²SCAN's do, so it probably exaggerates differences between layers. The slab's free faces can set its gap. The melt's height is fixed by an assumed volume for each oxide, which the added thickness mostly repeats.", "note": "This is one small glass. Its step scatters from glass to glass by 0.6 to 1.2 V, depending on the layer, so only the mean of many is a prediction. A state's shares are as our DFT code divides it among the atoms, and another division would give other shares.", "caution": "Some of these results are doubtful; see the notes after them.", "zero_of_the_shifts": "The blank only adds HfO₂ to HfO₂, which should shift nothing, yet its vacuum step lies 0.26 ± 0.05 V from that of the stack with no layer, for an unknown cause. So the zero of these shifts is unsure by about that much, and those from the blank were mostly more negative than the measured ones. This layer's mean shift is negative from the blank and positive from the stack with no layer, so the calculation doesn't show which way it moves a threshold.", "threshold_shift_of_all_cells_V": {"mean": -0.246, "standard_error": 0.07, "cells": 124, "mean_from_the_stack_with_no_layer": 0.017}, "r2SCAN": {"vacuum_step_hafnia_less_silica_eV": -2.134, "slab_gap_eV": 2.021, "highest_filled_state_shares": {"O": 0.95, "Si": 0.01, "Hf": 0.02, "V": 0.0, "Dy": 0.02}, "lowest_empty_state_shares": {"O": 0.21, "Si": 0.0, "Hf": 0.03, "V": 0.75, "Dy": 0.0}, "threshold_shift_V": 0.277, "largest_force_left_eV_per_angstrom": 0.086, "dopants": {"Dy": {"effective_coordination_number": 4.81, "oxygen_bond_angstrom": 2.254, "share_of_its_oxygens_on_Si": 0.0, "share_of_its_oxygens_on_Hf": 0.64}, "V": {"effective_coordination_number": 4.01, "oxygen_bond_angstrom": 1.738, "share_of_its_oxygens_on_Si": 0.0, "share_of_its_oxygens_on_Hf": 0.75}}, "Si_O_Si_bridges": 47, "oxygens_on_one_Si": 2, "O_O_bonds": 0}, "structure_from_the_learned_potentials": {"cell_angstrom": [10.5, 10.5, 30.0], "elements": "O O Si O Si O O O O O Si Si O O O O O O O Si O O Si O O O O O Si O O O O Si O Si O Si O O Si O O O Si O O O Si O Si Si Si Si Si O O O O O O O O O Si Si Si Si O Si O Si Hf O O O Hf Hf O O O O O O Hf Hf O O O O O O O O O O O O O O O Hf Hf O O Hf Hf O O Hf Hf O O O Hf O O Hf Hf Hf O Hf O O O O O Hf O O Hf Hf O Hf O O O O Hf Hf O O Hf Hf O O O V O O O Dy O O V O O O V O O O O Dy V O O V O V", "tags": "00010011011110000011101100110101000001010110010010111111110011111000000011221221212122212111122122222211211112222122112211212112221121111212111211111111111111111111111111", "positions_angstrom": [[3.497, 2.172, 6.274], [4.709, 10.22, 8.601], [0.591, 2.062, 8.636], [7.465, 2.571, 9.258], [2.102, 1.363, 6.284], [1.678, 7.81, 5.176], [0.621, 2.12, 10.248], [4.474, 1.669, 12.704], [9.574, 1.588, 8.292], [8.595, 0.438, 10.475], [7.02, 4.029, 9.708], [9.558, 5.162, 11.325], [5.809, 3.977, 10.735], [1.025, 2.388, 5.618], [9.637, 4.157, 6.367], [4.038, 8.484, 5.828], [7.383, 0.137, 8.243], [5.687, 0.768, 6.434], [4.761, 8.131, 10.756], [4.348, 4.496, 11.154], [10.393, 5.97, 10.19], [10.448, 8.305, 8.909], [4.598, 0.989, 9.57], [8.258, 4.629, 10.541], [1.365, 6.654, 7.556], [8.922, 6.267, 7.987], [8.365, 7.63, 10.255], [2.325, 7.82, 9.827], [2.509, 8.99, 5.934], [8.829, 9.186, 12.383], [2.26, 10.498, 5.409], [3.253, 0.893, 10.476], [4.19, 7.248, 8.204], [8.236, 1.189, 9.111], [9.948, 6.637, 5.641], [6.011, 10.142, 7.575], [7.526, 5.428, 5.947], [3.841, 7.252, 9.782], [5.747, 3.474, 6.348], [4.387, 7.33, 13.344], [4.978, 2.168, 6.888], [9.055, 6.316, 12.413], [10.327, 3.907, 12.042], [4.911, 2.234, 8.531], [9.001, 5.64, 6.495], [6.754, 7.538, 12.294], [5.216, 6.1, 6.308], [1.629, 1.094, 7.832], [0.352, 2.346, 11.834], [0.963, 3.523, 7.996], [5.257, 8.149, 12.311], [9.513, 7.033, 9.283], [5.701, 0.674, 12.258], [3.181, 1.963, 11.731], [8.283, 7.714, 11.883], [3.884, 5.729, 10.255], [3.278, 3.33, 10.882], [1.781, 2.002, 12.538], [6.573, 4.87, 8.401], [2.074, 9.091, 7.486], [7.244, 0.872, 12.756], [5.807, 0.877, 10.646], [9.823, 1.292, 12.518], [5.275, 9.705, 12.74], [8.621, 0.291, 12.075], [6.244, 4.941, 6.794], [4.938, 7.596, 6.836], [1.471, 7.997, 8.482], [6.199, 8.6, 7.108], [1.042, 6.544, 5.957], [1.518, 5.007, 5.674], [0.704, 3.779, 6.393], [1.143, 6.549, 19.533], [4.671, 0.021, 21.152], [6.328, 6.598, 23.009], [9.828, 4.075, 22.819], [6.259, 4.042, 20.596], [8.077, 5.482, 23.301], [8.073, 9.361, 24.755], [2.801, 5.282, 19.31], [6.327, 4.073, 22.817], [0.944, 0.499, 18.018], [2.827, 6.597, 23.01], [2.784, 7.808, 19.178], [4.576, 5.483, 23.301], [1.076, 0.235, 23.287], [8.08, 6.922, 24.821], [8.138, 2.551, 20.468], [9.826, 1.354, 23.001], [2.282, 4.502, 14.611], [8.142, 5.101, 20.995], [2.743, 2.451, 19.122], [9.214, 10.268, 19.063], [4.574, 9.362, 24.759], [4.577, 6.922, 24.824], [8.98, 9.669, 15.846], [6.324, 9.326, 22.805], [4.575, 4.108, 24.77], [9.827, 6.6, 22.999], [4.575, 1.667, 24.816], [9.827, 9.328, 22.803], [6.328, 8.072, 24.392], [4.141, 5.645, 14.37], [4.516, 2.729, 21.098], [2.827, 9.323, 22.805], [4.637, 1.466, 19.519], [9.955, 3.712, 20.745], [0.922, 0.032, 20.867], [8.094, 10.355, 21.265], [1.076, 5.483, 23.3], [9.827, 8.07, 24.386], [1.078, 4.109, 24.772], [1.076, 1.666, 24.818], [6.306, 5.739, 19.243], [2.827, 8.072, 24.392], [2.826, 1.349, 23.0], [4.106, 6.502, 17.283], [6.318, 9.258, 20.673], [9.827, 2.816, 24.399], [6.326, 2.815, 24.397], [7.839, 7.488, 14.748], [4.447, 6.549, 19.418], [8.075, 4.108, 24.773], [1.032, 5.207, 21.174], [2.825, 4.073, 22.816], [5.912, 5.224, 15.047], [1.149, 7.301, 17.384], [4.575, 0.233, 23.285], [1.072, 6.921, 24.821], [6.326, 1.35, 23.003], [9.657, 9.054, 20.723], [2.869, 9.11, 20.722], [8.076, 1.666, 24.82], [2.815, 3.829, 20.737], [7.833, 7.909, 20.447], [2.952, 0.108, 19.42], [9.981, 5.041, 19.154], [1.075, 9.361, 24.758], [9.648, 3.574, 17.489], [8.076, 0.236, 23.286], [4.586, 5.249, 21.113], [8.278, 5.023, 17.325], [8.245, 6.301, 19.072], [2.826, 2.815, 24.395], [9.693, 3.533, 15.412], [3.284, 9.154, 16.691], [10.314, 2.426, 19.099], [7.692, 8.586, 15.965], [9.917, 7.678, 19.154], [10.391, 5.996, 15.016], [4.653, 7.959, 20.91], [8.021, 5.336, 15.146], [4.368, 4.715, 12.713], [5.836, 2.997, 19.01], [0.72, 4.609, 15.313], [6.058, 9.326, 15.947], [8.011, 7.759, 17.426], [1.064, 7.986, 20.994], [2.788, 7.438, 16.76], [1.181, 2.624, 21.058], [4.784, 0.729, 17.466], [8.217, 1.93, 17.749], [0.942, 4.416, 17.012], [10.314, 9.149, 17.451], [8.149, 1.223, 19.253], [5.401, 8.746, 18.626], [2.651, 7.017, 15.192], [1.417, 1.233, 19.46], [6.571, 0.454, 19.386], [4.897, 9.613, 17.214]]}, "structure_after_r2SCAN": {"cell_angstrom": [10.5, 10.5, 30.0], "elements": "O O Si O Si O O O O O Si Si O O O O O O O Si O O Si O O O O O Si O O O O Si O Si O Si O O Si O O O Si O O O Si O Si Si Si Si Si O O O O O O O O O Si Si Si Si O Si O Si Hf O O O Hf Hf O O O O O O Hf Hf O O O O O O O O O O O O O O O Hf Hf O O Hf Hf O O Hf Hf O O O Hf O O Hf Hf Hf O Hf O O O O O Hf O O Hf Hf O Hf O O O O Hf Hf O O Hf Hf O O O V O O O Dy O O V O O O V O O O O Dy V O O V O V", "tags": "00010011011110000011101100110101000001010110010010111111110011111000000011221221212122212111122122222211211112222122112211212112221121111212111211111111111111111111111111", "positions_angstrom": [[3.497, 2.172, 6.274], [4.709, 10.22, 8.601], [0.591, 2.062, 8.636], [7.487, 2.586, 9.315], [2.102, 1.363, 6.284], [1.678, 7.81, 5.176], [0.632, 2.148, 10.25], [4.516, 1.786, 12.701], [9.574, 1.588, 8.292], [8.607, 0.438, 10.471], [6.996, 4.044, 9.735], [9.515, 5.208, 11.359], [5.784, 3.975, 10.773], [1.025, 2.388, 5.618], [9.637, 4.157, 6.367], [4.038, 8.484, 5.828], [7.383, 0.137, 8.243], [5.687, 0.768, 6.434], [4.845, 8.332, 10.645], [4.422, 4.632, 11.338], [10.352, 6.004, 10.217], [10.448, 8.305, 8.909], [4.612, 1.004, 9.565], [8.2, 4.698, 10.588], [1.365, 6.654, 7.556], [8.922, 6.267, 7.987], [8.327, 7.668, 10.24], [2.347, 7.846, 9.824], [2.509, 8.99, 5.934], [8.815, 9.24, 12.389], [2.26, 10.498, 5.409], [3.274, 1.073, 10.475], [4.19, 7.248, 8.204], [8.236, 1.189, 9.111], [9.948, 6.637, 5.641], [6.011, 10.142, 7.575], [7.526, 5.428, 5.947], [3.89, 7.348, 9.79], [5.747, 3.474, 6.348], [4.216, 7.547, 13.127], [4.978, 2.168, 6.888], [9.034, 6.404, 12.435], [10.31, 3.947, 12.03], [4.911, 2.234, 8.531], [9.001, 5.64, 6.495], [6.737, 7.626, 12.35], [5.216, 6.1, 6.308], [1.629, 1.094, 7.832], [0.365, 2.398, 11.83], [0.963, 3.523, 7.996], [5.263, 8.314, 12.217], [9.49, 7.051, 9.281], [5.738, 0.791, 12.254], [3.201, 2.098, 11.761], [8.264, 7.781, 11.864], [4.033, 5.904, 10.45], [3.248, 3.556, 11.089], [1.79, 2.062, 12.552], [6.573, 4.87, 8.401], [2.074, 9.091, 7.486], [7.282, 0.983, 12.744], [5.821, 0.892, 10.638], [9.848, 1.33, 12.514], [5.319, 9.829, 12.75], [8.638, 0.346, 12.068], [6.244, 4.941, 6.794], [4.938, 7.596, 6.836], [1.471, 7.997, 8.482], [6.199, 8.6, 7.108], [1.042, 6.544, 5.957], [1.518, 5.007, 5.674], [0.704, 3.779, 6.393], [1.452, 7.837, 19.994], [4.976, 1.302, 21.589], [6.614, 7.888, 23.458], [10.114, 5.365, 23.268], [6.549, 5.305, 21.036], [8.364, 6.772, 23.75], [8.36, 10.652, 25.203], [3.08, 6.539, 19.767], [6.614, 5.363, 23.266], [1.206, 1.708, 18.478], [3.114, 7.887, 23.459], [3.076, 9.071, 19.681], [4.863, 6.773, 23.75], [1.362, 1.525, 23.735], [8.367, 8.213, 25.27], [8.432, 3.823, 20.891], [10.113, 2.644, 23.45], [2.199, 5.275, 14.706], [8.452, 6.374, 21.445], [3.016, 3.717, 19.569], [9.465, 11.503, 19.456], [4.861, 10.652, 25.207], [4.864, 8.212, 25.273], [9.389, 10.57, 16.048], [6.611, 10.616, 23.254], [4.862, 5.399, 25.219], [10.114, 7.89, 23.448], [4.861, 2.957, 25.264], [10.114, 10.618, 23.252], [6.614, 9.362, 24.84], [4.156, 6.082, 14.401], [4.81, 3.996, 21.539], [3.114, 10.613, 23.253], [4.897, 2.743, 19.946], [10.236, 4.994, 21.185], [1.121, 1.344, 21.301], [8.383, 11.652, 21.694], [1.362, 6.773, 23.748], [10.114, 9.36, 24.835], [1.364, 5.399, 25.22], [1.363, 2.956, 25.266], [6.607, 7.012, 19.728], [3.114, 9.362, 24.84], [3.113, 2.639, 23.448], [4.441, 7.666, 17.813], [6.608, 10.527, 21.123], [10.114, 4.106, 24.848], [6.613, 4.105, 24.846], [7.823, 8.387, 15.295], [4.738, 7.816, 19.895], [8.362, 5.398, 25.222], [1.302, 6.498, 21.615], [3.112, 5.363, 23.264], [5.902, 5.958, 15.253], [1.55, 8.518, 17.737], [4.862, 1.523, 23.734], [1.359, 8.211, 25.27], [6.613, 2.64, 23.452], [9.949, 10.343, 21.152], [3.179, 10.366, 21.19], [8.363, 2.956, 25.268], [3.099, 5.088, 21.186], [8.141, 9.192, 20.869], [3.199, 1.391, 19.937], [10.257, 6.314, 19.56], [1.362, 10.651, 25.206], [9.875, 4.847, 17.932], [8.363, 1.526, 23.734], [4.866, 6.516, 21.57], [8.469, 6.26, 17.738], [8.535, 7.571, 19.502], [3.113, 4.105, 24.844], [9.742, 4.588, 15.871], [3.746, 10.133, 16.879], [10.622, 3.717, 19.52], [8.001, 9.655, 16.35], [10.251, 8.953, 19.578], [10.424, 6.975, 15.099], [4.958, 9.238, 21.394], [7.982, 6.225, 15.534], [4.541, 4.876, 12.908], [6.117, 4.265, 19.446], [0.736, 5.628, 15.54], [6.518, 10.643, 16.462], [8.369, 9.035, 17.897], [1.344, 9.286, 21.461], [3.171, 8.426, 17.022], [1.456, 3.905, 21.52], [4.95, 1.86, 17.924], [8.483, 3.172, 18.206], [1.082, 5.661, 17.238], [10.606, 10.329, 17.827], [8.408, 2.454, 19.698], [5.682, 9.938, 19.064], [3.11, 7.684, 15.564], [1.66, 2.487, 19.903], [6.833, 1.689, 19.797], [5.208, 10.768, 17.62]]}, "notes_on_the_results": {"known_limit": "Where our DFT code holds a lanthanide's 4f shell in the core, it uses pslibrary's PAW files with an added f projector. That projector was set by agreement with VASP, so a repeat in VASP isn't wholly independent. "}, "run_times": ["melt and quench of 2 cells with the learned potential PET-MAD, 64 runs (170 atoms): 2,067 to 5,485 s each on 4 vCPUs (AMD EPYC, Intel Xeon).", "r²SCAN relaxation in our DFT code, 127 runs (170 atoms): 118 to 1,572 s each on 16 vCPUs (AMD EPYC, Intel Xeon).", "HSE06 single point in our DFT code, 4 runs (170 atoms): 917 to 1,765 s each on 16 vCPUs (AMD EPYC, Intel Xeon)."]}